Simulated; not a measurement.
{"formula": "Ni3FeSe4", "space_group": "P-43m", "property": "orbital make-up of the electronic states", "method": {"name": "r²SCAN, with Löwdin's projections of the states", "program": "our DFT code", "known_error": "In our tests on 61 crystals, our DFT code and VASP agreed within 0.05 eV on a centre and 1 point on a share nine times in ten, but another choice of orbitals often changes a share by 10 to 60% of itself, and typically moves a centre by 0.1 eV, or by 0.3 for an early metal's d and 0.7 for a metal's p."}, "notes": ["Our DFT code projects the states on free atoms' orbitals, made orthogonal by Löwdin's method, and our own script averages over energy, so counts and shares are approximate.", "A shell's centre is the mean energy of the middle 80% of its filled states, over all its element's atoms, and its marks are the means around their 10% and 90% points. Its count includes its share of the bonds, so a formally empty shell has one too.", "Energies are from the Fermi level, and states are counted down to −12 eV, or −17 for Se 4p. A shell may have gaps between its marks, so its centre is a mean and needn't be a level. Weight in a distant band can pull a mark far out, and the centre too.", "Densities of states are of both spins, and are converged to about 5%, except beside narrow peaks and in dips. Those at the Fermi level are averaged over about 0.1 eV, so beside a steep edge they take in its tail.", "The rest of the states lies in shells that aren't named, such as most elements' outer s, or in no orbital, as between the atoms. Most metals' empty p shells aren't projected on, so their neighbours' counts and shares take in part of that weight.", "These states are calculated without spin–orbit coupling, which would split Se 4p.", "The remaining notes are on the crystal's structure and ground state.", "Without a U, r²SCAN can turn an insulating sulfide or selenide with moments into a metal, as r²SCAN did GaV₄S₈ in our tests, though most such metals had no gap in HSE06 either.", "r²SCAN can give a metal moments that are too large, or that the real one lacks, and can choose the wrong order."], "structure": {"cell": {"a": 5.376}, "sites": [["Ni", "3c", 0, 0.5, 0.5], ["Fe", "1b", 0.5, 0.5, 0.5], ["Se", "4e", 0.2481, 0.2481, 0.2481]], "relaxed_in": "r²SCAN", "starting_structure": "a calculated one from the Open Quantum Materials Database"}, "values": {"filled_shells": {"Ni 3d": {"electrons_per_atom": 8.7, "centre_eV": -2.01, "lower_mark_eV": -4.1, "upper_mark_eV": -0.6}, "Fe 3d": {"electrons_per_atom": 6.6, "centre_eV": -3.17, "lower_mark_eV": -5.2, "upper_mark_eV": -0.9}, "Se 4p": {"electrons_per_atom": 4.5, "centre_eV": -4.03, "lower_mark_eV": -5.7, "upper_mark_eV": -1.0}}, "states_at_the_fermi_level_per_eV_per_atom": 0.53, "mean_states_per_eV_per_atom_in_ranges_from_the_fermi_level": {"−1.5 to 0 eV": 1.1, "−0.3 to 0 eV": 0.79, "0 to 0.3 eV": 0.52, "0 to 1.5 eV": 0.71}, "shares_at_the_fermi_level_percent": {"Ni 3d": 58, "Se 4p": 32, "Fe 3d": 5, "the rest": 5}, "states_at_the_fermi_level_per_eV_per_atom_of_its_element": {"Ni 3d": 0.81, "Fe 3d": 0.2, "Se 4p": 0.34}}, "ground_state": {"method": "r²SCAN", "program": "our DFT code", "energy_above_hull_meV_per_atom": 37, "magnetic_order": "ferrimagnetic"}, "notes_on_the_results": {"notes": ["Within 1.5 eV of the Fermi level the density of states, per eV and atom and averaged over about 0.1 eV, is highest (2.47) at the lower end of that range. Within 1.5 eV of the Fermi level it is lowest (0.41) at +0.65 eV."]}, "run_times": {"this_property": ["Our DFT code, r²SCAN single point with density of states (8 atoms, 7×7×7 k-mesh, 12×12×12 k-mesh for the density of states, spin-polarised): 33 s on 16 vCPUs (AMD EPYC)."]}}